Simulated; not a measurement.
{"formula": "Rb3Ta2NCl10", "space_group": "I4/mmm", "property": "electric field gradients and quadrupole couplings", "method": {"name": "r²SCAN+rVV10", "program": "dft", "known_error": "In our tests on 74 crystals, 83 quadrupole couplings of various elements lay typically 10% from the measured ones, and within 25% four times in five, though small ones can be far off."}, "notes": ["The gradients are for atoms at rest. Vzz is the tensor's principal value of largest size. A coupling is the size of eQVzz/h, for the isotope's tabulated quadrupole moment Q (Stone, IAEA, INDC(NDS)-0833, 2021). A site's number counts its element's sites in the structure's order.", "Spin–orbit coupling is left out, which can move the gradients at and beside Ta. In our tests it moved some heavy elements' by next to nothing, and Bi's in Bi₂Se₃ by over half.", "The remaining notes are on the crystal's structure and ground state.", "The gap of a halide in r²SCAN+rVV10 is typically 25 to 35% too narrow, by our tests."], "values": {"sites": {"Rb1": {"Vzz_1e21_V_per_m2": 0.64, "asymmetry": 0.0, "isotope": "87Rb", "quadrupole_coupling_size_MHz": 2.07, "highest_NQR_line_MHz": 1.03}, "Rb2": {"Vzz_1e21_V_per_m2": 0.83, "asymmetry": 0.0, "isotope": "87Rb", "quadrupole_coupling_size_MHz": 2.68, "highest_NQR_line_MHz": 1.34}, "Ta": {"Vzz_1e21_V_per_m2": -31.8, "asymmetry": 0.0, "isotope": "181Ta", "quadrupole_coupling_size_MHz": 2440, "highest_NQR_line_MHz": 523}, "N": {"Vzz_1e21_V_per_m2": -4.3, "asymmetry": 0.0, "isotope": "14N", "quadrupole_coupling_size_MHz": 2.13, "highest_NQR_line_MHz": 1.59}, "Cl1": {"Vzz_1e21_V_per_m2": 5.94, "asymmetry": 0.0, "Vzz_axis": "along c (towards a neighbouring Ta)", "isotope": "35Cl", "quadrupole_coupling_size_MHz": 11.7, "highest_NQR_line_MHz": 5.87}, "Cl2": {"Vzz_1e21_V_per_m2": 8.89, "asymmetry": 0.17, "Vzz_axis": "at right angles to c (towards a neighbouring Ta)", "isotope": "35Cl", "quadrupole_coupling_size_MHz": 17.6, "highest_NQR_line_MHz": 8.82}}}, "structure": {"cell": {"a": 7.03, "c": 18.163}, "sites": [["Rb", "2a", 0, 0, 0], ["Rb", "4d", 0, 0.5, 0.25], ["Ta", "4e", 0, 0, 0.3979], ["N", "2b", 0, 0, 0.5], ["Cl", "4e", 0, 0, 0.2563], ["Cl", "16m", 0.2393, 0.2393, 0.3869]], "relaxed_in": "r²SCAN+rVV10", "starting_structure": "a calculated one, made by putting other elements into a structure from the Materials Project or the Crystallography Open Database and relaxing it with the learned potential PET-OMat"}, "ground_state": {"method": "r²SCAN+rVV10", "program": "dft", "energy_above_hull_meV_per_atom": 0, "magnetic_order": "none"}, "notes_on_the_results": {"notes": ["By Löwdin's projections, Cl1's p orbital along the axis of Vzz holds 1.80 electrons, and the two across it 1.91 each on average; Cl2's p orbital along the axis of Vzz holds 1.71 electrons, and the two across it 1.88 each on average. These counts move charge from anions to cations, so they compare only between sites with like neighbours, and to about 0.03 electron. In our tests an imbalance of under 0.2 electron followed the gradient poorly."]}, "run_times": {"this_property": ["r²SCAN+rVV10 single point with electric field gradients (16 atoms, 100 k-points): 30 s on 4 vCPUs (AMD EPYC).", "r²SCAN+rVV10 single point (16 atoms, 100 k-points): 27 s on 4 vCPUs (AMD EPYC).", "Together these used 3.8 vCPU-minutes."]}}